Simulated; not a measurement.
{"formula": "Rb3PtH5", "space_group": "P4/mbm", "property": "phonon spectrum", "method": {"name": "harmonic phonons by finite displacements in r²SCAN", "program": "The DFT code for the forces and phonopy 4.13 for the interpolation, with our own scripts for the force constants and sums", "known_error": "In our tests of r²SCAN on insulators without moments, the highest optical frequency at Γ, without any longitudinal shift, was typically 1.3% from the measured one (91 crystals) and the entropy at 298 K 1.2% (62), with nine in ten within about 6 and 4%, but one soft polar mode was 30% too low."}, "notes": ["The force constants are from frozen waves at 6 distinct wavevectors, on a superlattice that is at least 11 Å across.", "The LO–TO splitting is from Born charges and ε∞ found by perturbation theory with r²SCAN.", "The sums over the modes are given whether or not the crystal survives to each temperature, and leave out anharmonicity and thermal expansion.", "An instability between the calculated wavevectors could be missed, as could a weak one to a uniform strain.", "The Debye temperature is that of a Debye spectrum with the same mean frequency, and can lie far from the usual one, which rests on the sound waves.", "The dispersion's lines are in the reciprocal axes of the conventional cell, and run from Γ up to the wave that doubles the primitive cell. A point with * is interpolated, which is least sure for the lowest branches, and can make a real mode imaginary. At ζ = 0 the longitudinal modes have their shift for that direction.", "The values leave out spin–orbit coupling.", "The remaining notes are on the crystal's structure and ground state.", "The gap in r²SCAN is typically 20 to 30% too narrow, by our tests."], "values": {"has_imaginary_modes": false, "highest_frequency_cm-1": 2100, "optical_frequencies_at_gamma_cm-1": [38, 38, 41, 42, 42, 49, 49, 54, 54, 70, 71, 73, 74, 75, 75, 76, 90, 92, 92, 100, 101, 293, 293, 297, 297, 329, 349, 490, 501, 658, 658, 733, 733, 780, 781, 782, 782, 805, 805, 808, 809, 812, 812, 1678, 1681, 1699, 1699, 2092, 2092, 2098, 2099], "frequencies_at_zone_boundary_cm-1": {"Z": [15, 15, 34, 34, 40, 40, 47, 47, 55, 56, 56, 58, 65, 66, 71, 75, 79, 79, 80, 80, 84, 95, 100, 105, 297, 297, 303, 303, 325, 327, 607, 636, 663, 663, 745, 745, 780, 780, 782, 784, 803, 803, 808, 808, 811, 811, 1678, 1678, 1691, 1748, 2094, 2094, 2099, 2099], "X": [27, 27, 34, 34, 39, 39, 41, 41, 45, 45, 53, 53, 73, 73, 77, 77, 80, 80, 84, 84, 94, 94, 100, 100, 292, 292, 294, 294, 335, 335, 498, 498, 698, 698, 731, 731, 780, 780, 782, 782, 806, 806, 808, 808, 813, 813, 1680, 1680, 1715, 1715, 2092, 2092, 2099, 2099], "R": [27, 27, 34, 34, 48, 48, 50, 50, 53, 53, 54, 54, 70, 70, 76, 76, 77, 77, 83, 83, 85, 85, 100, 100, 298, 298, 308, 308, 327, 327, 605, 605, 704, 704, 708, 708, 780, 780, 783, 783, 804, 804, 808, 808, 811, 811, 1680, 1680, 1713, 1713, 2094, 2094, 2099, 2099], "M": [30, 30, 31, 31, 34, 34, 38, 38, 54, 54, 58, 58, 73, 73, 78, 78, 81, 81, 81, 81, 90, 90, 103, 103, 290, 290, 294, 294, 325, 325, 500, 500, 662, 662, 770, 770, 780, 780, 784, 784, 805, 805, 809, 809, 812, 812, 1680, 1680, 1708, 1708, 2092, 2092, 2099, 2099], "A": [34, 34, 41, 41, 43, 43, 48, 48, 54, 54, 55, 55, 67, 67, 70, 70, 78, 78, 87, 87, 91, 91, 97, 97, 296, 296, 317, 317, 327, 327, 594, 594, 663, 663, 737, 737, 780, 780, 783, 783, 804, 804, 809, 809, 811, 811, 1680, 1680, 1709, 1709, 2094, 2094, 2098, 2098]}, "dispersion_cm-1": {"(ζ, 0, 0)": {"ζ = 0": [0, 0, 0, 38, 41, 41, 42, 46, 49, 49, 54, 59, 70, 71, 73, 74, 75, 76, 80, 90, 92, 100, 101, 104, 293, 293, 297, 297, 329, 349, 490, 501, 658, 710, 733, 747, 780, 781, 782, 782, 805, 808, 808, 809, 812, 813, 1678, 1681, 1699, 1731, 2093, 2093, 2098, 2099], "ζ = 1/4*": [13, 18, 25, 38, 38, 41, 43, 44, 45, 47, 54, 56, 72, 72, 73, 75, 77, 78, 86, 88, 88, 99, 100, 102, 292, 293, 295, 296, 330, 344, 493, 500, 671, 711, 733, 739, 780, 781, 782, 782, 805, 807, 808, 809, 813, 813, 1679, 1681, 1704, 1727, 2092, 2092, 2099, 2099], "ζ = 1/2": [27, 27, 34, 34, 39, 39, 41, 41, 45, 45, 53, 53, 73, 73, 77, 77, 80, 80, 84, 84, 94, 94, 100, 100, 292, 292, 294, 294, 335, 335, 498, 498, 698, 698, 731, 731, 780, 780, 782, 782, 806, 806, 808, 808, 813, 813, 1680, 1680, 1715, 1715, 2092, 2092, 2099, 2099]}, "(ζ, ζ, 0)": {"ζ = 0": [0, 0, 0, 38, 41, 41, 42, 46, 49, 49, 54, 59, 70, 71, 73, 74, 75, 76, 80, 90, 92, 100, 101, 104, 293, 293, 297, 297, 329, 349, 490, 501, 658, 710, 733, 747, 780, 781, 782, 782, 805, 808, 808, 809, 812, 813, 1678, 1681, 1699, 1731, 2093, 2093, 2098, 2099], "ζ = 1/4*": [18, 19, 35, 38, 38, 39, 39, 42, 45, 48, 54, 56, 73, 74, 75, 75, 75, 79, 86, 87, 92, 97, 100, 100, 292, 292, 295, 295, 328, 339, 495, 500, 660, 699, 740, 759, 780, 781, 782, 782, 805, 807, 808, 809, 812, 813, 1679, 1681, 1704, 1722, 2092, 2092, 2099, 2100], "ζ = 1/2": [30, 30, 31, 31, 34, 34, 38, 38, 54, 54, 58, 58, 73, 73, 78, 78, 81, 81, 81, 81, 90, 90, 103, 103, 290, 290, 294, 294, 325, 325, 500, 500, 662, 662, 770, 770, 780, 780, 784, 784, 805, 805, 809, 809, 812, 812, 1680, 1680, 1708, 1708, 2092, 2092, 2099, 2099]}, "(0, 0, ζ)": {"ζ = 0": [0, 0, 0, 38, 38, 41, 42, 42, 49, 49, 54, 54, 70, 73, 74, 75, 75, 76, 77, 92, 92, 100, 101, 103, 293, 293, 297, 297, 329, 349, 501, 584, 658, 658, 733, 733, 780, 781, 782, 782, 805, 805, 808, 809, 812, 812, 1681, 1699, 1699, 1746, 2093, 2093, 2098, 2099], "ζ = 1/4*": [17, 17, 26, 26, 39, 40, 40, 47, 53, 53, 58, 58, 68, 70, 72, 74, 74, 74, 86, 87, 87, 98, 100, 103, 295, 295, 300, 300, 327, 336, 558, 611, 661, 661, 739, 739, 780, 780, 782, 783, 804, 804, 808, 809, 812, 812, 1686, 1688, 1688, 1747, 2093, 2093, 2099, 2099], "ζ = 1/2": [15, 15, 34, 34, 40, 40, 47, 47, 55, 56, 56, 58, 65, 66, 71, 75, 79, 79, 80, 80, 84, 95, 100, 105, 297, 297, 303, 303, 325, 327, 607, 636, 663, 663, 745, 745, 780, 780, 782, 784, 803, 803, 808, 808, 811, 811, 1678, 1678, 1691, 1748, 2094, 2094, 2099, 2099]}}, "density_of_states": {"bin_width_cm-1": 200, "percent_of_modes": [44, 11, 3, 15, 11, 0, 0, 0, 7, 0, 7]}, "mean_frequency_cm-1": 564, "mean_frequency_by_element_cm-1": {"Rb": 66, "Pt": 74, "H": 960}, "debye_temperature_of_the_mean_frequency_K": 1082, "widest_gap_cm-1": 865, "branch_groups": [{"branches": 12, "range_cm-1": [0, 59], "kinetic_energy_percent": {"Rb": 64, "Pt": 35}}, {"branches": 12, "range_cm-1": [65, 105], "kinetic_energy_percent": {"Rb": 85, "Pt": 14}}, {"branches": 4, "range_cm-1": [290, 317], "kinetic_energy_percent": {"H": 98}}, {"branches": 2, "range_cm-1": [325, 349], "kinetic_energy_percent": {"H": 100}}, {"branches": 2, "range_cm-1": [490, 636], "kinetic_energy_percent": {"H": 100}}, {"branches": 4, "range_cm-1": [658, 770], "kinetic_energy_percent": {"H": 100}}, {"branches": 4, "range_cm-1": [780, 784], "kinetic_energy_percent": {"H": 100}}, {"branches": 6, "range_cm-1": [803, 813], "kinetic_energy_percent": {"H": 99}}, {"branches": 4, "range_cm-1": [1678, 1748], "kinetic_energy_percent": {"H": 99}}, {"branches": 4, "range_cm-1": [2092, 2100], "kinetic_energy_percent": {"H": 100}}], "zero_point_energy_meV_per_atom": 104.9, "vibrational_free_energy_meV_per_atom": {"50 K": 103, "100 K": 98, "200 K": 79, "298 K": 53, "600 K": -57, "1000 K": -252}, "vibrational_entropy_J_per_K_mol_atoms": {"50 K": 7.0, "100 K": 13.8, "200 K": 22.3, "298 K": 28.3, "600 K": 41.1, "1000 K": 52.0}, "isochoric_heat_capacity_J_per_K_mol_atoms": {"50 K": 8.4, "100 K": 11.0, "200 K": 13.8, "298 K": 16.1, "600 K": 20.3, "1000 K": 22.6}, "isochoric_specific_heat_at_298_K_J_per_g_K": 0.318, "mean_on_site_force_constant_N_per_m": {"Rb": 28, "Pt": 332, "H": 76}, "rms_displacement_along_one_axis_at_298_K_Å": {"Rb": 0.195, "Pt": 0.144, "H": 0.244}, "rms_displacement_along_one_axis_at_0_K_Å": {"Rb": 0.061, "Pt": 0.042, "H": 0.166}, "rms_displacement_by_axis_at_298_K_Å": {"Rb": {"c": 0.193, "perpendicular to c": 0.196}, "Pt": {"c": 0.135, "perpendicular to c": 0.148}, "H": {"c": 0.21, "perpendicular to c": 0.259}}}, "structure": {"cell": {"a": 7.733, "c": 5.961}, "sites": [["Rb", "2a", 0, 0, 0], ["Rb", "4h", 0.184, 0.684, 0.5], ["Pt", "2d", 0, 0.5, 0], ["H", "2b", 0, 0, 0.5], ["H", "8k", 0.3921, 0.8921, 0.1928]], "relaxed_in": "r²SCAN", "starting_structure": "a calculated one from the Materials Project"}, "ground_state": {"method": "r²SCAN", "program": "dft", "energy_above_hull_meV_per_atom": 4, "magnetic_order": "none"}, "notes_on_the_results": {"notes": ["The optical frequencies at Γ are without the shift of the longitudinal modes, which takes none above the highest.", "The zone's boundary is listed only where a wave doubles the cell. The softest mode there has 78% of its kinetic energy on Rb and 21% on Pt. Rb moves furthest."]}, "run_times": {"this_property": ["r²SCAN single point (18 atoms, 64 k-points): 19 s on 4 vCPUs (AMD EPYC).", "r²SCAN single point, 42 runs: from 8 s (18 atoms, 64 k-points) to 21 s (36 atoms, 32 k-points) on 16 vCPUs (AMD EPYC), summing to 10 min.", "r²SCAN DFPT permittivity and Born charges with their ground state (18 atoms, 36 k-points, further k-points of its own for the field's response): 13 s on 16 vCPUs (AMD EPYC).", "phonopy, phonon spectrum and thermal properties from given force constants (18 atoms): 3 s on 4 vCPUs (AMD EPYC).", "phonopy, phonon density of states from given force constants (18 atoms): 2 s on 4 vCPUs (AMD EPYC).", "phonopy, phonon dispersion from given force constants (18 atoms): 2 s on 4 vCPUs (AMD EPYC).", "Together these used 2.9 vCPU-hours."]}}